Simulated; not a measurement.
{"formula": "InGa3N4", "space_group": "P-43m", "property": "point defect", "of": {"defect": "Si on Ga's site"}, "method": {"name": "HSE06 supercell at one k-point, with the atoms held where r²SCAN left them after a search in PBEsol, and corrected for its size", "program": "VASP 6.6.1, with our DFT code for the band gap and the permittivities, and pydefect 0.10.1 for the correction", "known_error": "Twenty donors' levels were 0.13 eV from measured ones on average, but the eight deeper than 0.1 eV were 0.3 off and the worst 1.2."}, "notes": ["Charges from +1 to −1 were calculated, in a supercell of 72 atoms whose images lie 10.3 Å apart. There, at one mean-value k-point, away from Γ, VASP relaxed nine defect structures with PBEsol, and then, with r²SCAN, the best at each charge that the defect held. A relaxation stops, often at its first step in the second functional, once it is predicted to gain under 4 meV more in the first or 8 meV in the second, and that gain is counted. One that runs out of steps may have up to 50 meV left. The size correction (after Kumagai and Oba) uses a static permittivity of 11.0.", "Only the nearest neighbours are listed, so longer bonds may be left out.", "A shallow level's depth isn't the hybrid's own, since the model takes its mass and permittivity from the study in r²SCAN.", "The remaining notes are on the crystal's structure and ground state.", "The gap in r²SCAN is typically 20 to 30% too narrow, by our tests."], "caution": "Some of these results are doubtful; see the notes after them.", "structure": {"cell": {"a": 4.623}, "sites": [["In", "1a", 0, 0, 0], ["Ga", "3c", 0, 0.5, 0.5], ["N", "4e", 0.2645, 0.2645, 0.2645]], "relaxed_in": "r²SCAN", "starting_structure": "a calculated one from the Alexandria database"}, "values": {"host_band_gap_eV": 2.14, "stable_charges": [1, 0], "further_charges_may_be_stable": true, "transition_levels": [{"charges": "+1/0", "above_valence_band_eV": 2.13, "below_conduction_band_eV": 0.02, "kind": "shallow donor"}]}, "ground_state": {"method": "r²SCAN", "program": "our DFT code", "energy_above_hull_meV_per_atom": 55, "magnetic_order": "none"}, "notes_on_the_results": {"notes": ["VASP then ran HSE06 on two of the defect's structures and on the perfect cell, with the atoms held. Those are the states that were stable in r²SCAN or might become so, and the hybrid hasn't tested any other charge. The valence-band top is the perfect cell's highest level, moved by r²SCAN's step from its k-point to the true top, and the gap of 2.1 eV is HSE06's by our DFT code.", "As the Fermi level rises through the gap, the defect's charge goes from +1 to 0. (+1/0) is shallow: no deeper state of its electron was found, and a hydrogen-like model with a calculated band mass of 0.14 free-electron masses binds it by roughly 0.016 eV. No negative state was found to be stable in the gap.", "Counting from the valence-band top, the study from r²SCAN's energies, in the same gap, has (+1/0) shallow, about 0.016 eV from the conduction-band bottom by a hydrogen-like model.", "At a charge of +1, it has 4 N at 1.79 Å, where Ga had 4 N at 1.97 Å.", "In HSE06 some of the charge is in a band at a charge of 0, so that state is left out.", "At a charge of −1 the extra electrons spread widely from each of the search's usual starting structures that settled in PBEsol, whose conduction band lies too low. So three distorted starting structures were relaxed again at a k-point where that band lies 0.93 eV higher. None gave a settled structure with those electrons localised in the gap. A DX centre isn't ruled out.", "These further numbers aren't settled. A state at a charge of 0 isn't counted, since some of the charge is in a band. If it is counted, then by HSE06's own states, at +1 and 0, (+1/0) lies 0.81 eV inside the conduction band. The energy of so spread an electron depends on the cell. At its one k-point, the perfect crystal's lowest empty level lies 1.19 eV above the conduction-band bottom, and the electron gains up to 0.15 eV by exchange with itself."]}, "run_times": {"this_property": ["Our DFT code, r²SCAN single point (8 atoms, 5×5×5 k-mesh): 5 s on 4 vCPUs (Intel Xeon Platinum 8375C).", "Our DFT code, HSE06 single point (8 atoms, 128 k-points): 11 s on 16 vCPUs (AMD EPYC).", "Our DFT code, r²SCAN single point with band energies (8 atoms, 256 k-points, bands at 4 k-points): 3 s on 4 vCPUs (Intel Xeon 6975P-C).", "Our DFT code, r²SCAN DFPT Γ-point phonons, permittivity and Born charges with their ground state (8 atoms, 256 k-points, further k-points of its own for the field's response): 55 s on 4 vCPUs (Intel Xeon 6975P-C).", "pydefect, finite-size charge corrections, 9 runs: 2 s each on 4 vCPUs (AMD EPYC), summing to 18 s.", "Its runs, timed or not, include those on the perfect crystal, and the semilocal search for the defect's structures."]}}